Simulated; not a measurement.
{"formula": "Ga2GeTe", "space_group": "I-42d", "property": "relaxed structure and formation energy", "method": {"name": "r²SCAN+rVV10", "program": "dft", "known_error": "On compounds with a large volume per atom in our tests, it missed measured formation enthalpies by 0.06 eV per atom and volumes by 1.7% on average."}, "notes": ["A learned potential took the relaxation's first steps, and DFT finished it. No distortion of lower symmetry was looked for, except any that an order of spins or orbitals brings, so the crystal may be unstable against one.", "The values with spin–orbit coupling rest on a further run, with no atom moved. All the others leave it out.", "The hull is built from a list of measured and predicted phases of these elements, in the same method. Most of those were relaxed by a learned potential and then loosely by DFT, which in a few left the potential's cell as it was.", "The formation energy is relative to α-Ga, diamond Ge and trigonal Te.", "Our list of phases has no other structure of this formula, so none was compared.", "Without spin–orbit coupling, a narrow gap in r²SCAN+rVV10 of a compound of Sb, Te, Hg or Tl can be too wide as well as too narrow.", "With spin–orbit coupling a gap in r²SCAN+rVV10 is usually too narrow, so it needn't be nearer the real one than the gap without."], "structure": {"cell": {"a": 5.934, "c": 11.883}, "sites": [["Ga", "8d", 0.2056, 0.25, 0.125], ["Ge", "4a", 0, 0, 0], ["Te", "4b", 0, 0, 0.5]], "relaxed_in": "r²SCAN+rVV10", "before_relaxation": {"source": "a calculated one from the Alexandria database", "space_group": "I-42d", "cell": {"a": 6.037, "c": 12.114}, "sites": [["Ga", "8d", 0.2064, 0.25, 0.125], ["Ge", "4a", 0, 0, 0], ["Te", "4b", 0, 0, 0.5]]}}, "values": {"formation_energy_eV_per_atom": -0.225, "energy_above_hull_meV_per_atom": 0, "cohesive_energy_eV_per_atom": 3.38, "band_gap_eV": 0.77, "gap_is_direct": true, "least_direct_gap_eV": 0.77, "density_g_per_cm3": 5.39, "volume_Å3_per_atom": 26.16, "magnetic_order": "none", "formation_energy_with_spin_orbit_eV_per_atom": -0.221, "band_gap_with_spin_orbit_eV": 0.6, "least_direct_gap_with_spin_orbit_eV": 0.6, "dimensions_of_bonding": 3, "is_polar": false, "nearest_neighbours_Å": {"Ga–Ge": 2.43, "Ga–Te": 2.73}, "neighbours": {"Ga": "2 Ge at 2.43 Å (120° apart) and 2 Te at 2.73 Å", "Ge": "4 Ga at 2.43 Å [tetrahedron, angles 105 to 112°]", "Te": "4 Ga at 2.73 Å [TeGa₄ tetrahedron, angles 107 to 114°]"}, "shortest_distances_of_other_pairs_Å": {"Ga–Ga": 3.84}, "lowest_mixture_of_other_formulas": [{"formula": "GaGeTe", "space_group": "R-3m", "share_of_atoms": 0.75, "formation_energy_eV_per_atom": -0.28, "structure_is_from": "the Materials Project"}, {"formula": "Ga", "share_of_atoms": 0.25}], "energy_above_that_mixture_meV_per_atom": -15}, "notes_on_the_results": {"notes": ["The relaxed crystal is itself among the listed phases, one from Alexandria.", "No moments survive from a start with parallel spins.", "The band gap is direct, at Γ."]}, "run_times": {"relaxation_and_ground_state": ["The learned potential PET-MAD, first guess at the structure, which DFT may not use (8 atoms): 20 s on 4 vCPUs (Intel Xeon).", "r²SCAN+rVV10 single point, 3 runs (8 atoms): from 22 s (75 k-points) to 63 s (75 k-points, spin-polarised) on 4 vCPUs (Intel Xeon), summing to 2.0 min.", "r²SCAN+rVV10 relaxation (8 atoms, 5×5×5 k-mesh, 4 steps): 1.7 min on 4 vCPUs (Intel Xeon).", "r²SCAN+rVV10 single point with band energies, 2 runs (8 atoms, 147 k-points): 26 s (bands at 3 k-points) and 34 s (bands at 70 k-points) on 4 vCPUs.", "r²SCAN+rVV10+SOC single point with band energies, 2 runs (8 atoms, 75 k-points): 21 s (bands at 8 k-points) and 86 s (with a search for the band edges) on 16 vCPUs (AMD EPYC).", "Together these used 48 vCPU-minutes."]}}